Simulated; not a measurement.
{"formula": "Sr2Mg3F10", "space_group": "C2/m", "property": "spin–orbit splittings at the band edges", "method": {"name": "r²SCAN with spin–orbit coupling", "program": "dft", "known_error": "In our tests on 11 semiconductors with no atom heavier than tellurium, r²SCAN's split-off energies were typically 5% under the measured ones (in Carrier and Wei, arXiv:cond-mat/0403409), while its gaps are usually too narrow, and its spin splittings have had only one test against measurement (Sakano et al., arXiv:1205.3005)."}, "notes": ["The bands, and so the gap, were made self-consistent with spin–orbit coupling, with no atom moved.", "The crystal has an inversion, which with time reversal keeps every level twofold, so no band's spins are split.", "Coordinates of k are in the reciprocal axes of the conventional cell.", "The remaining notes are on the crystal's structure and ground state.", "The gap of a halide in r²SCAN is typically 25 to 35% too narrow, by our tests."], "values": {"r²SCAN_gap_without_the_coupling_eV": 7.91, "r²SCAN_gap_with_the_coupling_eV": 7.91, "valence_top_at": "zone-boundary point k = (1, 0, 0)", "conduction_bottom_at": "Γ", "valence_spin_splitting_meV": 0, "valence_spin_splitting_coefficient_α_eV_Å": 0, "conduction_spin_splitting_meV": 0, "conduction_spin_splitting_coefficient_α_eV_Å": 0}, "structure": {"cell": {"a": 18.021, "b": 5.809, "c": 7.476, "beta": 111.17}, "sites": [["Sr", "4i", 0.114, 0, 0.7144], ["Sr", "4i", 0.2196, 0, 0.3238], ["Mg", "4g", 0, 0.2428, 0], ["Mg", "4i", 0.3217, 0, 0.9764], ["Mg", "4i", 0.4248, 0, 0.5429], ["F", "4e", 0.25, 0.25, 0], ["F", "4h", 0, 0.2692, 0.5], ["F", "4i", 0.0105, 0, 0.188], ["F", "4i", 0.2597, 0, 0.707], ["F", "4i", 0.3666, 0, 0.256], ["F", "4i", 0.4808, 0, 0.8173], ["F", "8j", 0.1141, 0.2358, 0.0387], ["F", "8j", 0.1505, 0.256, 0.4734]], "relaxed_in": "r²SCAN", "starting_structure": "a calculated one from the Alexandria database"}, "ground_state": {"method": "r²SCAN", "program": "dft", "energy_above_hull_meV_per_atom": 38, "magnetic_order": "none"}, "notes_on_the_results": {"notes": ["Without the coupling, neither edge is a threefold level that lies clear of the other bands, so no split-off energy is given."]}, "run_times": {"this_property": ["r²SCAN+SOC single point with band energies (30 atoms, 36 k-points, with a search for the band edges over many further k-points): 29 s on 16 vCPUs (AMD EPYC)."]}}